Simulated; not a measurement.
{"formula": "Cu2CoSiS4", "space_group": "I-42m", "property": "phonon spectrum", "method": {"name": "harmonic phonons by finite displacements in r²SCAN", "program": "The DFT code for the forces and phonopy 4.13 for the interpolation, with our own scripts for the force constants and sums", "known_error": "In our tests of r²SCAN on magnetic insulators, mostly with a U, the highest optical frequency at Γ, without any longitudinal shift, was typically 1% from the measured one and at worst 35% (17 crystals), and the entropy, which lacks the spins' part, up to 22% too low (4)."}, "notes": ["The force constants are from frozen waves at 6 distinct wavevectors, on a superlattice that is at least 10 Å across.", "Its magnetic state has less symmetry than its space group, as has any distortion that comes with it, which can split modes, and where it makes two kinds of one named point, the softer is listed.", "The LO–TO splitting is from Born charges and ε∞ found by perturbation theory with PBEsol+U, on the crystal as relaxed in PBEsol+U, with a U of 3.32 eV on Co, so the longitudinal modes and the highest frequency are less sure than the rest.", "The optical frequencies at Γ are without the shift of the longitudinal modes.", "The sums over the modes are given whether or not the crystal survives to each temperature, and leave out anharmonicity, thermal expansion and the spins' part.", "An instability between the calculated wavevectors could be missed, as could a weak one to a uniform strain.", "The Debye temperature is that of a Debye spectrum with the same mean frequency, and can lie far from the usual one, which rests on the sound waves.", "The dispersion's lines are in the reciprocal axes of the conventional cell, and run from Γ up to the wave that doubles the primitive cell. A point with * is interpolated, which is least sure for the lowest branches, and can make a real mode imaginary. At ζ = 0 the longitudinal modes have their shift for that direction. The moments make some equivalent directions unlike. Each line is only one of those, and its indices don't say which.", "Wavevectors q are in the reciprocal axes of the conventional cell.", "The remaining notes are on the crystal's structure and ground state.", "r²SCAN can choose the wrong magnetic order, or give one to a crystal that really has none."], "caution": "The crystal's structure or ground state is in some doubt; see the notes after the results.", "structure": {"cell": {"a": 5.195, "c": 10.42}, "sites": [["Cu", "4d", 0, 0.5, 0.25], ["Co", "2a", 0, 0, 0], ["Si", "2b", 0, 0, 0.5], ["S", "8i", 0.2376, 0.2376, 0.3785]], "relaxed_in": "r²SCAN", "starting_structure": "a measured one from the Crystallography Open Database"}, "values": {"has_imaginary_modes": false, "highest_frequency_cm-1": 504, "optical_frequencies_at_gamma_cm-1": [94, 94, 98, 121, 121, 144, 203, 218, 219, 288, 288, 298, 304, 304, 309, 338, 339, 372, 474, 474, 489], "highest_longitudinal_frequency_at_gamma_cm-1": 504, "frequencies_at_zone_boundary_cm-1": {"q = (1/2, 1/2, 0)": [64, 76, 83, 85, 85, 94, 113, 113, 159, 206, 220, 225, 265, 283, 291, 292, 312, 332, 335, 339, 375, 477, 478, 501], "q = (0, 0, 1)": [72, 72, 79, 93, 94, 110, 110, 124, 132, 195, 227, 228, 282, 282, 300, 300, 305, 306, 334, 336, 369, 479, 479, 504], "q = (1/2, 0, 1/2)": [77, 78, 84, 86, 108, 113, 128, 141, 156, 195, 203, 212, 283, 288, 295, 311, 314, 317, 325, 331, 368, 477, 482, 496]}, "dispersion_cm-1": {"(ζ, 0, 0)": {"ζ = 0": [0, 0, 0, 94, 94, 98, 121, 121, 144, 203, 218, 222, 288, 289, 298, 304, 309, 312, 338, 339, 372, 474, 489, 496], "ζ = 1/4*": [51, 56, 79, 94, 95, 104, 121, 122, 142, 201, 212, 216, 286, 288, 296, 306, 310, 322, 334, 334, 369, 477, 483, 497], "ζ = 1/2*": [75, 78, 86, 88, 106, 114, 129, 140, 153, 196, 202, 212, 284, 286, 298, 309, 313, 320, 325, 329, 369, 477, 482, 496], "ζ = 3/4*": [73, 77, 80, 97, 103, 112, 116, 131, 142, 198, 218, 222, 281, 283, 299, 303, 309, 312, 330, 331, 369, 479, 487, 494], "ζ = 1": [72, 72, 79, 93, 94, 110, 110, 124, 132, 195, 227, 228, 282, 282, 300, 300, 305, 306, 334, 336, 369, 479, 479, 504]}, "(ζ, ζ, 0)": {"ζ = 0": [0, 0, 0, 94, 94, 98, 121, 121, 144, 203, 218, 222, 288, 289, 298, 304, 309, 312, 338, 339, 372, 474, 489, 496], "ζ = 1/8*": [30, 40, 63, 93, 97, 100, 118, 123, 143, 201, 214, 220, 286, 288, 296, 304, 310, 319, 338, 338, 370, 475, 486, 497], "ζ = 1/4*": [53, 75, 89, 93, 95, 103, 108, 136, 144, 196, 203, 223, 279, 291, 293, 298, 316, 326, 334, 337, 370, 477, 483, 495], "ζ = 3/8*": [66, 79, 86, 89, 96, 99, 111, 114, 157, 202, 210, 224, 269, 286, 291, 293, 320, 326, 334, 338, 373, 478, 480, 497], "ζ = 1/2": [64, 76, 83, 85, 85, 94, 113, 113, 159, 206, 220, 225, 265, 283, 291, 292, 312, 332, 335, 339, 375, 477, 478, 501]}, "(0, 0, ζ)": {"ζ = 0": [0, 0, 0, 94, 94, 98, 121, 121, 144, 203, 218, 219, 288, 288, 298, 304, 304, 309, 339, 341, 372, 474, 474, 504], "ζ = 1/4*": [26, 26, 43, 94, 94, 96, 120, 120, 142, 202, 220, 220, 287, 288, 299, 303, 303, 310, 339, 339, 372, 475, 475, 504], "ζ = 1/2*": [49, 49, 82, 89, 94, 94, 116, 116, 138, 200, 223, 223, 285, 285, 301, 302, 302, 310, 335, 338, 371, 476, 477, 504], "ζ = 3/4*": [65, 65, 82, 94, 94, 112, 112, 112, 134, 197, 226, 226, 283, 283, 301, 301, 304, 308, 333, 337, 370, 478, 478, 504], "ζ = 1": [72, 72, 79, 93, 94, 110, 110, 124, 132, 195, 227, 228, 282, 282, 300, 300, 305, 306, 334, 336, 369, 479, 479, 504]}}, "density_of_states": {"bin_width_cm-1": 40, "percent_of_modes": [0, 8, 21, 8, 2, 11, 2, 19, 12, 4, 0, 5, 8]}, "mean_frequency_cm-1": 243, "mean_frequency_by_element_cm-1": {"Cu": 126, "Co": 168, "Si": 369, "S": 288}, "debye_temperature_of_the_mean_frequency_K": 466, "widest_gap_cm-1": 97, "branch_groups": [{"branches": 9, "range_cm-1": [0, 159], "kinetic_energy_percent": {"Cu": 54, "Co": 22, "S": 19}}, {"branches": 3, "range_cm-1": [194, 228], "kinetic_energy_percent": {"S": 45, "Si": 24, "Cu": 18, "Co": 12}}, {"branches": 8, "range_cm-1": [265, 341], "kinetic_energy_percent": {"S": 85}}, {"branches": 1, "range_cm-1": [368, 377], "kinetic_energy_percent": {"S": 98}}, {"branches": 3, "range_cm-1": [474, 504], "kinetic_energy_percent": {"Si": 61, "S": 39}}], "zero_point_energy_meV_per_atom": 45.2, "vibrational_free_energy_meV_per_atom": {"50 K": 45, "100 K": 42, "200 K": 28, "298 K": 4, "600 K": -109, "1000 K": -316}, "vibrational_entropy_J_per_K_mol_atoms": {"50 K": 2.6, "100 K": 8.3, "200 K": 19.0, "298 K": 27.2, "600 K": 43.3, "1000 K": 55.8}, "isochoric_heat_capacity_J_per_K_mol_atoms": {"50 K": 5.3, "100 K": 11.6, "200 K": 19.0, "298 K": 21.8, "600 K": 24.1, "1000 K": 24.6}, "isochoric_specific_heat_at_298_K_J_per_g_K": 0.509, "mean_on_site_force_constant_N_per_m": {"Cu": 76, "Co": 124, "Si": 263, "S": 178}, "rms_displacement_along_one_axis_at_298_K_Å": {"Cu": 0.113, "Co": 0.094, "Si": 0.081, "S": 0.087}, "rms_displacement_along_one_axis_at_0_K_Å": {"Cu": 0.051, "Co": 0.046, "Si": 0.047, "S": 0.048}, "rms_displacement_by_axis_at_298_K_Å": {"Cu": {"c": 0.111, "perpendicular to c": 0.114}, "Co": {"c": 0.097, "perpendicular to c": 0.093}, "Si": {"c": 0.081, "perpendicular to c": 0.081}, "S": {"c": 0.085, "perpendicular to c": 0.087}}}, "ground_state": {"method": "r²SCAN", "program": "dft", "energy_above_hull_meV_per_atom": 0, "magnetic_order": "antiferromagnetic"}, "notes_on_the_results": {"notes": ["The zone's boundary is listed only where a wave doubles the cell. The softest mode there has 78% of its kinetic energy on Cu and 22% on S, and moves the atoms mostly perpendicular to c. Cu moves furthest.", "The forces are those of its calculated antiferromagnetic order at 0 K.", "The remaining notes are on the crystal's structure and ground state.", "Without a U, the gap in r²SCAN of a compound with moments on an open d shell can be several times too narrow."]}, "run_times": {"this_property": ["r²SCAN single point, 114 runs (spin-polarised): from 38 s (16 atoms, 192 k-points) to 4.2 min (32 atoms, 96 k-points) on 16 vCPUs, summing to 3.2 h.", "PBEsol+U single point, 4 runs (16 atoms, spin-polarised): from 15 s (25 k-points, light settings) to 45 s (50 k-points) on 4 vCPUs (AMD EPYC), summing to 1.8 min.", "PBEsol+U single point, 2 runs (16 atoms, spin-polarised): 16 s (144 k-points) and 19 s (192 k-points) on 16 vCPUs (AMD EPYC).", "PBEsol+U search for the lowest filling of the orbitals, 2 runs (16 atoms, 15 k-points, spin-polarised, light settings): 26 to 31 s each on 4 vCPUs (AMD EPYC).", "PBEsol+U relaxation (16 atoms, 72 k-points, spin-polarised, 5 steps): 17 s on 16 vCPUs (AMD EPYC).", "PBEsol+U single point with band energies, 3 runs (16 atoms, 144 k-points, spin-polarised): from 18 s (bands at 11 k-points) to 46 s (bands at 154 k-points) on 16 vCPUs (AMD EPYC), summing to 85 s.", "PBEsol+U DFPT permittivity and Born charges with their ground state (16 atoms, 98 k-points, 256-point k-mesh for the field's response in a reduced basis, spin-polarised): 7.9 min on 16 vCPUs (AMD EPYC).", "phonopy, phonon spectrum and thermal properties from given force constants (8 atoms): 4 s on 4 vCPUs (Intel Xeon).", "phonopy, phonon density of states from given force constants (8 atoms): 2 s on 4 vCPUs (Intel Xeon).", "phonopy, phonon dispersion from given force constants (8 atoms): 2 s on 4 vCPUs (Intel Xeon).", "Together these used 54 vCPU-hours."]}}